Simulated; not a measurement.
{"title": "First ligand exchange, on hydroxylated α-Al₂O₃(0001), with 15.3 bridging OH per nm²: SiMe₂(NMe₂)₂ binds at O–H and loses NMe₂ as HNMe₂", "sort": "first ligand exchange", "process": "Steps of this sort occur in an inhibitor's adsorption for area-selective deposition. These molecules and this surface are one of many combinations that were calculated for comparison, and need not be a working process.", "equation": "O–H* + SiMe₂(NMe₂)₂ → O–SiMe₂(NMe₂)* + HNMe₂", "notation": "A star marks what is bound to the surface. Me is methyl and NMe₂ is dimethylamido.", "surface": "hydroxylated α-Al₂O₃(0001), with 15.3 bridging OH per nm²", "molecules": ["SiMe₂(NMe₂)₂, bis(dimethylamino)dimethylsilane", "HNMe₂, dimethylamine"], "series": [{"series": "on several surfaces: SiMe₂(NMe₂)₂ binds at X–H and loses NMe₂ as HNMe₂", "what_changes": "the surface", "here": "hydroxylated α-Al₂O₃(0001), with 15.3 bridging OH per nm²"}, {"series": "on hydroxylated α-Al₂O₃(0001), with 15.3 bridging OH per nm²: SiMe₂L₂ binds at O–H and loses L as HL", "what_changes": "the ligand L", "here": "NMe₂"}, {"series": "on hydroxylated α-Al₂O₃(0001), with 15.3 bridging OH per nm²: a precursor of Si binds at O–H and loses NMe₂ as HNMe₂", "what_changes": "the rest of the precursor", "here": "SiMe₂(NMe₂)₂"}, {"series": "on hydroxylated α-Al₂O₃(0001), with 15.3 bridging OH per nm²: SiMe₂(NMe₂)₂ loses one NMe₂ after another, the first as it arrives from the gas", "what_changes": "the number of ligands already lost", "here": 0}], "method": {"slab": "The slab was cut from the bulk crystal, with 4 Al–O₃–Al layers, of which the lowest is held. Each outer Al was replaced by three H. Its back is bare and relaxed. The cell has r²SCAN+rVV10's own lattice constants. For this record DFT relaxed all but the 35 held atoms of the slab's 154 (Al₄₉H₂₁O₈₄), in a periodic cell of 12.58 by 12.58 Å at 120° (1.37 nm²) that is 27.5 Å high.", "dft": "Plane-wave PAW DFT in our DFT code, with a cutoff of 540 eV (around which the plane waves fade out), the Γ point alone, Gaussian smearing of 0.01 eV and a dipole correction. Each gas is one molecule in a box, at the same cutoff. Structures were converged on r²SCAN+rVV10's own forces, to 0.03 eV/Å unless a doubt says otherwise, by our optimiser, in which a learned potential only chooses the next point. Each energy is then a single point with a search for lower electronic states, magnetic ones included. The values in HSE06-D3(BJ), rev-vdW-DF2, RPBE and ωB97M-V are such single points on r²SCAN+rVV10's structures, and not those methods' own minima or saddles. RPBE has no dispersion term, so can put a state that dispersion binds, as it does a large adsorbed molecule, far too high.", "search": "Paths were searched with the potential PET-MAD (PET-MAD-S 1.6, learned from r²SCAN without spin), with D3(BJ) added. From 18 choices of reacting atoms it relaxed 280 poses with the bonds half made, tried to climb from 35 of them to saddles, and drove the bonds from 20 other starts, and found 29 paths, repeats included. The choices were of these sorts: at an OH bonded to two Al, with that group's own hydrogen; at an OH bonded to two Al, with the proton of a neighbour, an OH bonded to two Al. A second learned potential made 192 further searches for saddles and relaxed 200 poses of the adsorbed gas. 8 of the lowest paths were then tried in DFT. The record gives one that runs downhill from the gas if there is one, and otherwise the lowest, preferring those without side reactions. Each saddle has a negative curvature in DFT, and was followed down on both sides. A lower path, or another reaction altogether, may exist. Any barrier between the gas and the path's start wasn't searched for in DFT.", "zero_point_terms": "They are harmonic, from the vibrations of 11 atoms at and around the reacting bonds, with all the others held. Each is for r²SCAN+rVV10's own states, and needn't suit a method whose value is between others. None is given for a value whose free molecule isn't wholly among those atoms.", "warnings": "The optimiser's points go through the program's interface for dynamics, which can warn of a trajectory's energy whenever the search jumps to an unrelated structure. A real change of electronic state at a given structure shows against its single point, and is then listed as a doubt."}, "known_errors": ["This sort of step missed our check against measurements. Against 4 measured apparent activation energies, of silanes with silica's OH and of water with Al–CH₃, with zero-point terms added, r²SCAN+rVV10 was off by 0.27 eV on average (31% of their mean size), and too low in 2. On the same structures the error was 0.26 eV (30%) in HSE06-D3(BJ), 0.28 eV (33%) in rev-vdW-DF2, 0.48 eV (56%) in RPBE. Of 5 differences over 0.3 eV between those cases, r²SCAN+rVV10 had the right sign in 3, and was off by 0.45 eV (55%) on average. One reference was measured in supercritical CO₂, and one is our slope through two measured rates. No barrier of a metal precursor, or on a nitride, was checked. As a rough test of energies, one molecule's ligand exchanges in r²SCAN+rVV10 released this share of a whole cycle's measured heat, which includes the film's condensation: 72% for Al₂O₃.", "In 97 random steps of this kind, searched with one potential, a second search with twice the tries found a path more than 0.1 eV lower, or one with no barrier, in 16, where barriers averaged 0.9 eV. Three slower ones hadn't ended, and neither search can find a mechanism that wasn't among its routes.", "On our structures, mostly of non-metals, VASP's single points repeated 133 of r²SCAN+rVV10's barriers to 0.008 eV on average (1% of their mean size), and 159 reaction energies to 0.012 eV (1%). A finer k-mesh moved such values by under 0.01 eV on average (under 1%), and by 0.17 eV at most.", "Energies are electronic ones, extrapolated to no smearing, with no zero-point, thermal or entropy terms and no spin–orbit coupling. They hold for this slab and coverage, and the slab's size wasn't varied for this case."], "reacting_bonds": {"site_and_mechanism": "at an OH bonded to two Al, with that group's own hydrogen", "bonds_to_form": ["H135–N174", "Si155–O114"], "bonds_to_break": ["O114–H135"], "bonds_free_to_break_or_stay": ["Si155–N174"]}, "outcome": "One saddle was found on the path.", "values": [{"quantity": "barrier", "definition": "The energy of the saddle less that of the path's start.", "eV": {"r²SCAN+rVV10": 1.9, "HSE06-D3(BJ)": 1.99, "rev-vdW-DF2": 1.85, "RPBE": 2.56, "ωB97M-V": 1.93}, "agreement": "The slab's 4 methods with dispersion span 0.14 eV, or 7% of r²SCAN+rVV10's value.", "zero_point_term_to_add_eV": {"r²SCAN+rVV10": -0.01}}, {"quantity": "saddle's energy from the gas", "definition": "The energy of the saddle less that of the reactants apart. It's negative where the saddle lies below the gas's level.", "eV": {"r²SCAN+rVV10": 1.07, "HSE06-D3(BJ)": 1.08, "rev-vdW-DF2": 1.12, "RPBE": 3.15, "ωB97M-V": 1.03}, "agreement": "The slab's 4 methods with dispersion agree on the sign, and span 0.09 eV, or 8% of r²SCAN+rVV10's value. RPBE, without dispersion, has the same sign as r²SCAN+rVV10."}, {"quantity": "reverse barrier", "definition": "The energy of the saddle less that of the path's end.", "eV": {"r²SCAN+rVV10": 2.5, "HSE06-D3(BJ)": 2.64, "rev-vdW-DF2": 2.4, "RPBE": 2.84, "ωB97M-V": 2.53}, "agreement": "The slab's 4 methods with dispersion span 0.24 eV, or 10% of r²SCAN+rVV10's value.", "zero_point_term_to_add_eV": {"r²SCAN+rVV10": -0.03}}, {"quantity": "largest rise", "definition": "Each method's own largest rise from one state to a later one, between the reactants and the products, among the states that it calculated. In r²SCAN+rVV10 it's from the path's start to the saddle.", "eV": {"r²SCAN+rVV10": 1.9, "HSE06-D3(BJ)": 1.99, "rev-vdW-DF2": 1.85, "RPBE": 3.15, "ωB97M-V": 1.93}, "agreement": "The slab's 4 methods with dispersion span 0.14 eV, or 7% of r²SCAN+rVV10's value.", "zero_point_term_to_add_eV": {"r²SCAN+rVV10": -0.01}}, {"quantity": "adsorption energy", "definition": "The energy of the path's start less that of the reactants apart. It's negative where the gas binds, before it reacts. Only places near the reacting sites were searched.", "eV": {"r²SCAN+rVV10": -0.83, "HSE06-D3(BJ)": -0.91, "rev-vdW-DF2": -0.73, "RPBE": 0.59, "ωB97M-V": -0.9}, "agreement": "The slab's 4 methods with dispersion agree on the sign, and span 0.18 eV, or 22% of r²SCAN+rVV10's value. RPBE, without dispersion, has the opposite sign to r²SCAN+rVV10."}, {"quantity": "reaction energy", "definition": "The energy of the products apart less that of the reactants apart. It's negative where the step releases energy. The surface after was relaxed from this path's end, and may not be in its lowest form.", "eV": {"r²SCAN+rVV10": -0.94, "HSE06-D3(BJ)": -1.04, "rev-vdW-DF2": -0.84, "RPBE": 0.14, "ωB97M-V": -0.99}, "agreement": "The slab's 4 methods with dispersion agree on the sign, and span 0.20 eV, or 21% of r²SCAN+rVV10's value. RPBE, without dispersion, has the opposite sign to r²SCAN+rVV10."}, {"quantity": "reaction energy before anything leaves", "definition": "The energy of the path's end less that of the reactants apart.", "eV": {"r²SCAN+rVV10": -1.43, "HSE06-D3(BJ)": -1.56, "rev-vdW-DF2": -1.28, "RPBE": 0.31, "ωB97M-V": -1.49}, "agreement": "The slab's 4 methods with dispersion agree on the sign, and span 0.28 eV, or 20% of r²SCAN+rVV10's value. RPBE, without dispersion, has the opposite sign to r²SCAN+rVV10."}, {"quantity": "desorption energy of what leaves", "definition": "The energy of the products apart less that of the path's end. It includes the surface's relaxation afterwards, and no barrier to it was searched for.", "eV": {"r²SCAN+rVV10": 0.48, "HSE06-D3(BJ)": 0.51, "rev-vdW-DF2": 0.44, "RPBE": -0.17, "ωB97M-V": 0.5}, "agreement": "The slab's 4 methods with dispersion agree on the sign, and span 0.07 eV, or 15% of r²SCAN+rVV10's value. RPBE, without dispersion, has the opposite sign to r²SCAN+rVV10."}], "notes": ["A separate search over sites and conformers found no product of this equation alone that lies more than 0.05 eV below this path's.", "No rate is given, since the barrier or the vibrations that were calculated don't support one."], "states": {"about": "All of these are r²SCAN+rVV10's, unless a key names another method. An atom's number is its place in the cell, and a bonded neighbour is any atom within about 1.3 times the sum of the covalent radii, which at a saddle can be a mere contact. Energies count from the surface before the step, with any arriving gas far away. An imaginary wavenumber is from DFT's curvature along a direction that the optimiser's model gave, so its size is a lower limit. Stiff vibrations are the harmonic ones above 1300 cm⁻¹, of the atoms around the reacting bonds alone. A slab's gap and edges are those of the whole thin slab at its k-points, surface states and underside included, so they aren't the material's own. Where a molecule has no bound empty level, its LUMO is a state of its box. The dipole is the whole cell's, and is positive where its positive end is on top.", "in_order": [{"state": "the surface before the step", "is": "a minimum", "lengths_Å": {"O114–H135": 0.96}, "stiff_vibrations_per_cm": [3836], "bonded_neighbours_Å": {"O114": "H135 0.96, Al110 1.83, Al100 1.94", "H135": "O114 0.96"}, "bader_charges_e": {"O114": -1.43, "H135": 0.57}, "gap_eV": {"r²SCAN+rVV10": 5.0, "HSE06-D3(BJ)": 5.69}, "band_edges_from_the_vacuum_eV": {"r²SCAN+rVV10": {"highest_filled": -5.57, "lowest_empty": -0.57}, "HSE06-D3(BJ)": {"highest_filled": -6.32, "lowest_empty": -0.63}}, "dipole_e_Å": 0.84}, {"state": "the arriving gas", "is": "a molecule of SiC₆H₁₈N₂", "lengths_Å": {"Si155–N174": 1.72}, "bonded_neighbours_Å": {"Si155": "N165 1.72, N174 1.72, C156 1.87, C160 1.87", "N174": "C173 1.45, C175 1.45, Si155 1.72"}, "bader_charges_e": {"Si155": 3.08, "N174": -1.53}, "homo_lumo_gap_eV": {"r²SCAN+rVV10": 4.71, "HSE06-D3(BJ)": 5.07}}, {"state": "the path's start", "is": "a minimum", "energy_eV": -0.83, "lengths_Å": {"H135–N174": 2.02, "Si155–O114": 3.96, "O114–H135": 0.97, "Si155–N174": 1.75}, "stiff_vibrations_per_cm": [3557], "bonded_neighbours_Å": {"O114": "H135 0.97, Al110 1.81, Al100 1.91", "H135": "O114 0.97", "Si155": "N165 1.74, N174 1.75, C156 1.86, C160 1.88", "N174": "C173 1.46, C175 1.46, Si155 1.75"}, "bader_charges_e": {"O114": -1.48, "H135": 0.59, "Si155": 3.07, "N174": -1.48, "sum over the atoms from the gas": 0.04}, "gap_eV": {"r²SCAN+rVV10": 4.61, "HSE06-D3(BJ)": 5.15}, "dipole_e_Å": 0.98}, {"state": "the saddle", "is": "a saddle", "energy_eV": 1.07, "lengths_Å": {"H135–N174": 1.04, "Si155–O114": 2.28, "O114–H135": 1.97, "Si155–N174": 1.9}, "angles_deg": {"O114–H135–N174": 114, "Si155–N174–H135": 103, "H135–O114–Si155": 67, "N174–Si155–O114": 75}, "imaginary_wavenumber_per_cm": 112, "stiff_vibrations_per_cm": [1483, 3134], "bonded_neighbours_Å": {"O114": "Al110 1.81, Al100 1.97, Si155 2.28", "H135": "N174 1.04", "Si155": "N165 1.77, N174 1.90, C156 1.87, C160 1.96, O114 2.28", "N174": "H135 1.04, C173 1.48, C175 1.48, Si155 1.90"}, "bader_charges_e": {"O114": -1.61, "H135": 0.52, "Si155": 3.01, "N174": -1.33}, "gap_eV": {"r²SCAN+rVV10": 4.28, "HSE06-D3(BJ)": 4.89}, "dipole_e_Å": 1.07}, {"state": "the path's end", "is": "a minimum", "energy_eV": -1.43, "lengths_Å": {"H135–N174": 1.02, "Si155–O114": 1.65, "O114–H135": 5.06, "Si155–N174": 4.96}, "stiff_vibrations_per_cm": [1527, 3468], "bonded_neighbours_Å": {"O114": "Si155 1.65, Al110 1.85, Al100 2.06", "H135": "N174 1.02", "Si155": "O114 1.65, N165 1.76, C156 1.87, C160 1.87", "N174": "H135 1.02, C175 1.45, C173 1.45"}, "bader_charges_e": {"O114": -1.7, "H135": 0.4, "Si155": 3.11, "N174": -1.06}, "gap_eV": {"r²SCAN+rVV10": 4.38, "HSE06-D3(BJ)": 5.03}, "dipole_e_Å": 0.7}, {"state": "the surface after the step", "is": "a minimum", "lengths_Å": {"Si155–O114": 1.64}, "bonded_neighbours_Å": {"O114": "Si155 1.64, Al110 1.85, Al100 2.07", "Si155": "O114 1.64, N165 1.76, C160 1.87, C156 1.87"}, "bader_charges_e": {"O114": -1.7, "Si155": 3.12}, "gap_eV": {"r²SCAN+rVV10": 4.49, "HSE06-D3(BJ)": 5.09}, "band_edges_from_the_vacuum_eV": {"r²SCAN+rVV10": {"highest_filled": -5.14, "lowest_empty": -0.64}, "HSE06-D3(BJ)": {"highest_filled": -5.81, "lowest_empty": -0.72}}, "dipole_e_Å": 0.83}, {"state": "the leaving gas", "is": "a molecule of C₂H₇N", "lengths_Å": {"H135–N174": 1.01}, "stiff_vibrations_per_cm": [1477, 3513], "bonded_neighbours_Å": {"H135": "N174 1.01", "N174": "H135 1.01, C173 1.45, C175 1.45"}, "bader_charges_e": {"H135": 0.34, "N174": -1.03}, "homo_lumo_gap_eV": {"r²SCAN+rVV10": 5.14, "HSE06-D3(BJ)": 5.59}}]}, "structures": {"about": "Positions in Å of the reacting groups and the atoms that hold them, with the vacuum along +z. The slab is periodic in its plane, so two bonded atoms may be printed a cell apart. The minima and saddles are r²SCAN+rVV10's.", "the path's start": "Al100 1.79 5.19 11.42; Al110 2.67 7.79 11.72; O114 1.55 6.67 12.60; H135 1.86 6.48 13.50; Si155 2.03 5.26 16.27; C156 3.56 4.28 15.90; H157 4.46 4.78 16.28; H158 3.52 3.29 16.35; H159 3.66 4.18 14.81; C160 1.84 5.52 18.12; H161 1.72 4.56 18.63; H162 0.98 6.13 18.36; H163 2.72 6.01 18.54; C164 0.74 2.97 15.48; N165 0.64 4.42 15.64; C166 -0.68 4.78 16.13; H167 -0.11 2.59 14.90; H168 1.63 2.70 14.92; H169 0.74 2.43 16.44; H170 -1.44 4.63 15.35; H171 -0.73 5.82 16.43; H172 -0.97 4.17 17.00; C173 3.34 7.60 15.76; N174 2.15 6.82 15.47; C175 0.97 7.68 15.46; H176 4.24 6.99 15.64; H177 3.35 8.02 16.78; H178 3.40 8.45 15.07; H179 0.68 8.03 16.47; H180 0.12 7.17 15.01; H181 1.19 8.55 14.84", "the saddle": "Al100 1.78 5.18 11.53; Al110 2.62 7.70 11.85; O114 1.61 6.61 12.89; H135 0.76 8.08 13.87; Si155 1.76 6.36 15.15; C156 3.62 6.38 15.20; H157 3.98 7.42 15.29; H158 3.91 5.89 16.13; H159 4.12 5.89 14.37; C160 1.60 6.52 17.09; H161 1.95 5.57 17.52; H162 0.62 6.70 17.53; H163 2.28 7.28 17.50; C164 1.92 3.68 15.40; N165 1.01 4.76 15.02; C166 -0.31 4.52 15.58; H167 1.49 2.73 15.06; H168 2.88 3.81 14.89; H169 2.08 3.62 16.49; H170 -0.58 3.47 15.40; H171 -1.06 5.14 15.08; H172 -0.37 4.69 16.67; C173 1.41 9.14 15.52; N174 0.76 7.96 14.90; C175 -0.66 7.89 15.32; H176 2.43 9.22 15.17; H177 1.37 9.05 16.60; H178 0.86 10.04 15.22; H179 -0.72 7.65 16.38; H180 -1.15 7.12 14.73; H181 -1.13 8.85 15.14", "the path's end": "Al100 1.80 5.16 11.43; Al110 2.67 7.77 11.76; O114 1.63 6.68 12.81; H135 4.29 10.70 14.35; Si155 1.67 6.59 14.46; C156 3.33 6.84 15.27; H157 3.66 7.89 15.19; H158 3.21 6.64 16.34; H159 4.12 6.18 14.90; C160 0.57 7.87 15.27; H161 0.61 7.74 16.35; H162 -0.48 7.82 14.97; H163 0.96 8.87 15.06; C164 1.99 4.05 15.58; N165 1.07 5.03 15.02; C166 -0.26 4.91 15.60; H167 1.58 3.04 15.43; H168 2.95 4.10 15.05; H169 2.16 4.19 16.65; H170 -0.59 3.86 15.53; H171 -0.97 5.52 15.04; H172 -0.30 5.19 16.66; C173 5.59 11.18 15.82; N174 4.30 10.70 15.36; C175 3.21 11.53 15.85; H176 6.38 10.54 15.41; H177 5.64 11.11 16.91; H178 5.80 12.22 15.52; H179 3.14 11.46 16.94; H180 2.26 11.20 15.43; H181 3.33 12.61 15.61"}, "run_times": ["search for the step's paths with the learned potential PET-MAD and D3(BJ) (181 atoms): 7,104 s on 16 vCPUs (AMD EPYC).", "first guesses at the step's saddles with the learned potential PET-MAD and D3(BJ) (181 atoms): 675 s on 16 vCPUs (AMD EPYC).", "searches for saddles and their ends with a learned potential, and not DFT, 3 runs (181 atoms): 36 to 328 s each on one shared H100.", "turning groups about their bonds, with no energies: 3 s on 4 vCPUs (Intel Xeon).", "relaxations with a learned potential, and not DFT, 2 runs (171 to 181 atoms): 39 to 46 s each on one shared H100.", "checks of the proposed structures with the learned potential PET-MAD and D3(BJ), 2 runs (181 atoms): 57 to 229 s each on 8 vCPUs (AMD EPYC, Intel Xeon).", "r²SCAN+rVV10 relaxation in our DFT code, with the learned potential PET-MAD choosing the steps, 10 runs (154 to 181 atoms): 34 to 414 s each on 16 vCPUs (AMD EPYC, Intel Xeon).", "r²SCAN+rVV10 single point in our DFT code, with a search for lower electronic states, 13 runs (154 to 181 atoms): 51 to 100 s each on 16 vCPUs (AMD EPYC, Intel Xeon).", "r²SCAN+rVV10 relaxation of a molecule in our DFT code, with the learned potential PET-MAD choosing the steps, 3 runs (10 to 27 atoms): 24 to 38 s each on 8 vCPUs (AMD EPYC).", "r²SCAN+rVV10 single point of a molecule in our DFT code, with a search for lower electronic states, 3 runs (10 to 27 atoms): 23 to 40 s each on 8 vCPUs (AMD EPYC).", "r²SCAN+rVV10 search for saddles and their ends in our DFT code, with the learned potential PET-MAD choosing the steps (181 atoms): 1,200 s on 16 vCPUs (AMD EPYC).", "search for the lowest product with the learned potential PET-MAD and D3(BJ) (181 atoms): 733 s on 16 vCPUs (Intel Xeon).", "rev-vdW-DF2 single point of a molecule in our DFT code, with a search for lower electronic states, 2 runs (10 to 27 atoms): 24 to 29 s each on 8 vCPUs (AMD EPYC).", "RPBE single point of a molecule in our DFT code, with a search for lower electronic states, 2 runs (10 to 27 atoms): 13 to 18 s each on 8 vCPUs (AMD EPYC).", "HSE06-D3(BJ) single point of a molecule in our DFT code, with a search for lower electronic states (27 atoms): 12 s on one H200.", "ωB97M-V single point of a molecule in our DFT code, with a search for lower electronic states (27 atoms): 15 s on one H200.", "HSE06-D3(BJ) single point of a molecule in our DFT code, with a search for lower electronic states (10 atoms): 29 s on 8 vCPUs (AMD EPYC).", "ωB97M-V single point of a molecule in our DFT code, with a search for lower electronic states (10 atoms): 69 s on 8 vCPUs (AMD EPYC).", "rev-vdW-DF2 single point in our DFT code, with a search for lower electronic states (154 atoms): 34 s on 16 vCPUs (AMD EPYC).", "RPBE single point in our DFT code, with a search for lower electronic states (154 atoms): 23 s on 16 vCPUs (AMD EPYC).", "HSE06-D3(BJ) single point in our DFT code, with a search for lower electronic states (154 atoms): 17 s on one H200.", "ωB97M-V single point in our DFT code, with a search for lower electronic states (154 atoms): 31 s on one H200.", "rev-vdW-DF2 single points on 4 structures in our DFT code, with a search for lower electronic states (181 atoms): 215 s on 16 vCPUs (AMD EPYC).", "RPBE single points on 4 structures in our DFT code, with a search for lower electronic states (181 atoms): 194 s on 16 vCPUs (AMD EPYC).", "HSE06-D3(BJ) single points on 4 structures in our DFT code, with a search for lower electronic states (181 atoms): 77 s on one H200.", "ωB97M-V single points on 4 structures in our DFT code, with a search for lower electronic states (181 atoms): 96 s on one H200.", "r²SCAN+rVV10 force constants by finite differences in our DFT code, 5 runs (154 to 181 atoms): 271 to 835 s each on 16 vCPUs (AMD EPYC).", "r²SCAN+rVV10 force constants by finite differences in our DFT code, 2 runs (10 to 27 atoms): 89 to 338 s each on 8 vCPUs (AMD EPYC)."]}